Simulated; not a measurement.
{"formula": "TbNi(SO4)(OH)3", "space_group": "Pnma", "property": "altermagnetism and spin splitting", "method": {"name": "r²SCAN+U (U = 2.4 eV on Ni)", "program": "our DFT code", "known_error": "Its classing of a given order agreed with a second analysis for all 137 antiferromagnets in our tests, and r²SCAN overstated the largest splitting by 40% in the one metal that we set against photoemission (Yang et al., arXiv:2405.12575)."}, "notes": ["These values belong to the calculated collinear order, which may well not be the real one, and another order would have others.", "The class leaves out the moments of the 4f electrons that are held in the core, and so holds only while those have no order of their own.", "The remaining notes are on the crystal's structure and ground state.", "Tb is calculated as trivalent, with its 4f electrons held in the core, so their moment and levels are left out. Its PAW file is pslibrary's, regenerated with an added f projector that was set by agreement with VASP.", "Tb's filled 4f level can really lie above the anions' bands, and narrow the gap greatly.", "In our tests on oxides of divalent Mn or Ni, the gap in r²SCAN with a U was mostly too narrow, by up to 1.8 eV.", "r²SCAN+U can choose the wrong magnetic order, or give one to a crystal that really has none."], "caution": "Some of these results are doubtful; see the notes after them.", "values": {"is_altermagnet_without_4f_moments": true, "largest_spin_moment_within_a_sphere_without_4f_moments_μB": 1.71, "wave_type": "d", "mean_splitting_in_the_top_1_eV_of_filled_states_eV": 0.008, "mean_splitting_in_the_bottom_1_eV_of_empty_states_eV": 0.005, "largest_splitting_in_those_filled_states_eV": 0.053, "is_clearly_below_other_sorts_of_order": false, "best_other_order_less_best_altermagnet_meV_per_magnetic_atom": 0.0}, "structure": {"cell": {"a": 6.993, "b": 7.228, "c": 10.315}, "sites": [["Tb", "4c", 0.2403, 0.25, 0.1967], ["Ni", "4a", 0, 0, 0], ["H", "4c", 0.2291, 0.25, 0.925], ["H", "8d", 0.0227, 0.0498, 0.7629], ["S", "4c", 0.1205, 0.25, 0.5541], ["O", "4c", 0.0525, 0.25, 0.4171], ["O", "4c", 0.1264, 0.25, 0.9886], ["O", "4c", 0.4607, 0.25, 0.8535], ["O", "8d", 0.0461, 0.5657, 0.8085], ["O", "8d", 0.237, 0.0815, 0.576]], "relaxed_in": "r²SCAN+U (U = 2.4 eV on Ni)", "starting_structure": "a measured one from the Crystallography Open Database"}, "ground_state": {"method": "r²SCAN+U", "program": "our DFT code", "energy_above_hull_meV_per_atom": 0, "magnetic_order_without_4f_moments": "antiferromagnetic"}, "notes_on_the_results": {"notes": ["In the calculated order, spins are opposed in all of the Ni–Ni pairs at 3.61 Å. The real crystal's pattern can be another.", "It is an altermagnet, of d-wave type. No translation or inversion takes one spin's atoms to the other's, but a twofold screw rotation does. So the two spins' bands are split, with a sign that changes across two surfaces through Γ. Of the orders that were searched, the best that isn't an altermagnet lies within 0.5 meV per Ni of it, which is too close to rank. That compares the best order of each sort on the structure and k-points of the search's rougher runs, and so leaves out what each gains by relaxing. An order that alternates from cell to cell is no altermagnet. For each of the 7 distinct ways to double the cell, the one that is most like this order was also run, with no atom moved from this order's own relaxed structure. The lowest of those, which alternates across the (100) planes, lies within 0.5 meV per Ni of it, which is too close to rank. The energy that is given for the best other order counts the lowest of the doubled cells too.", "The splittings leave out spin–orbit coupling, and are between each band and the same band of the other spin at its k-point. A mean splitting is over a mesh of 251 k-points that is skewed to keep off the planes where symmetry allows no splitting. The largest splitting found in the top 1 eV of the filled states is 0.053 eV, between −0.90 and −0.85 eV from the valence top, at a point near k = (0.02, 0.3, 0.25). Bands are paired in order of energy, which understates a splitting where they cross. Here k is in the reciprocal axes of the conventional cell."]}, "run_times": {"this_property": ["Our DFT code, r²SCAN+U single point with band energies (52 atoms, 90 k-points, bands at 125 k-points, spin-polarised): 2.1 min on 16 vCPUs (AMD EPYC).", "Our DFT code, r²SCAN+U single point, 8 runs (spin-polarised): from 38 s (52 atoms, 64 k-points) to 2.0 min (104 atoms, 32 k-points) on 16 vCPUs (AMD EPYC), summing to 12 min.", "Together these used 3.9 vCPU-hours."]}}